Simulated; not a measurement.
{"formula": "Ca2AlTaO6", "space_group": "I4/m", "property": "large polarons", "method": {"name": "r²SCAN, by Fröhlich's model and Feynman's solution of it, from the band masses, the Born charges and the vibrations at Γ", "program": "dft", "known_error": "In our tests on six simple semiconductors and halides, the electrons' coupling lay within 20% of the value that follows from measurements in five (listed by Devreese, arXiv:cond-mat/0004497) and was half of it in CuCl (whose measured phonon we took from memory), and holes, edges of d or f bands and compounds of Pb, Bi or Po weren't tested."}, "notes": ["Spin–orbit coupling is left out. Where an edge is made of the levels of Ta, other than s levels, it can change that carrier's mass severalfold, and the other values change with the mass.", "Masses are in electron masses, at the polar phonons' energy from each band edge, and α is the Fröhlich coupling. The model leaves out short-range forces, which can trap a carrier whatever its α.", "Here k is in the reciprocal vectors of the cell that is given.", "The remaining notes are on the crystal's structure and ground state.", "In a wide-gap oxide of Ti, V, Nb, Ta, Mo or W, the gap in r²SCAN is typically 0 to 15% below the measured edge of absorption, by our tests.", "With spin–orbit coupling a gap in r²SCAN is usually too narrow, so it needn't be nearer the real one than the gap without."], "caution": "Some of these results are doubtful; see the notes after them.", "values": {"electron_frohlich_coupling": null, "electron_polaron_binding_meV": null, "electron_polaron_mass_m_e": null, "hole_frohlich_coupling": null, "hole_polaron_binding_meV": null, "hole_polaron_mass_m_e": null, "mean_longitudinal_polar_phonon_meV": null}, "structure": {"cell": {"a": 5.36, "c": 7.723}, "sites": [["Ca", "4d", 0, 0.5, 0.25], ["Al", "2a", 0, 0, 0], ["Ta", "2b", 0, 0, 0.5], ["O", "4e", 0, 0, 0.2448], ["O", "8h", 0.1916, 0.2986, 0]], "relaxed_in": "r²SCAN", "starting_structure": "a calculated one, made by putting other elements into a structure from the Materials Project or the Crystallography Open Database and relaxing it with the learned potential PET-OMat"}, "ground_state": {"method": "r²SCAN", "program": "dft", "energy_above_hull_meV_per_atom": 15, "magnetic_order": "none"}, "notes_on_the_results": {"notes": ["A vibration at Γ is imaginary, at 106i cm⁻¹, so the crystal would distort. That vibration's kinetic energy is 92% O.", "ε∞ is 4.01. What follows is for the undistorted crystal, and leaves out any vibration that stays imaginary with the long wave's own field. By the others, 1/ε∞ − 1/ε₀, as a mean over directions, is 0.210. The longitudinal polar modes that screen most lie between 47 and 102 meV. Of all this, only ε∞ counts as a value.", "Electrons, at Γ: the conductivity mass is 1.4, and α uses ⟨√m⟩² = 1.5, over 2 bands. Summed over the polar modes, α is 3.47, and with a mean phonon of 77 meV the length √(ħ/2mω) is 5.8 Å. The polaron is bound by 281 meV, and its mass is 3.2. The bands' mixing, which is left out, would make the polaron heavier. By direction and band, the masses run from about 0.87 to 4.9 or more, so one mass stands for them only roughly. So heavy a carrier, with so short a length, may really be a small polaron, which this model doesn't describe. None of these numbers for the electrons counts as a value, since the crystal would distort.", "Holes, at a point near k = (0.3, 0.29, 0): the conductivity mass is 1.9, and α uses ⟨√m⟩² = 2.6. Summed over the polar modes, α is 4.60, and with a mean phonon of 77 meV the length √(ħ/2mω) is 4.4 Å. The polaron is bound by 378 meV, and its mass is 18. With the band's anisotropy, the coupling is taken to add to the polaron's mass as α = 6.43 would in a round band. By direction and band, the masses run from about 1.1 to 32 or more, so one mass stands for them only roughly. The polaron's mass is unsure, since at so strong a coupling it rises steeply with any error in α, and the carrier may trap itself. None of these numbers for the holes counts as a value, since the crystal would distort.", "The remaining notes are on the crystal's structure and ground state.", "The crystal lies 15 meV per atom above another structure of this formula, one from OQMD in space group P2_1/c."]}, "run_times": {"this_property": ["r²SCAN DFPT Γ-point phonons, permittivity and Born charges with their ground state (10 atoms, 75 k-points, further k-points of its own for the field's response): 10 s on 16 vCPUs (AMD EPYC).", "r²SCAN single point with band energies, 3 runs (10 atoms, 75 k-points): from 5 s (bands at 1 k-point) to 20 s (bands at 196 k-points) on 4 vCPUs (Intel Xeon), summing to 34 s.", "Together these used 4.9 vCPU-minutes."]}}